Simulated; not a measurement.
{"formula": "CeCd3", "space_group": "Fm-3m", "property": "magnetic moments under pressure", "method": {"name": "r²SCAN, from cells of slightly less and more volume with the shape and atoms relaxed, at 0 K", "program": "dft", "known_error": "In our tests of r²SCAN on three strongly magnetic metals, the net moment's fall with pressure was within 12% of the measured one in two of them, but three times too small in YFe₂, and in 29 crystals whose d ln m/d ln V was 1 or more, another meta-GGA found no magnetic order in half, and typically differed by a factor of two in the rest."}, "notes": ["The remaining notes are on the crystal's structure and ground state.", "r²SCAN leaves the 4f electron of trivalent Ce at the Fermi level, which can make an insulator a metal. A partly filled 4f shell has several states in r²SCAN, and a calculation can end in one that is up to 0.1 eV per atom above the lowest.", "r²SCAN can give a metal moments that are too large, or that the real one lacks, and can choose the wrong order."], "caution": "Some of these results are doubtful; see the notes after them.", "values": {"log_moment_slope_with_log_volume": 0.4, "hydrostatic_bulk_modulus_GPa": 58.9}, "structure": {"cell": {"a": 7.3}, "sites": [["Ce", "4a", 0, 0, 0], ["Cd", "4b", 0.5, 0.5, 0.5], ["Cd", "8c", 0.25, 0.25, 0.25]], "relaxed_in": "r²SCAN", "starting_structure": "a calculated one from the Materials Project"}, "ground_state": {"method": "r²SCAN", "program": "dft", "energy_above_hull_meV_per_atom": 0, "magnetic_order": "antiferromagnetic", "kind_of_order_is_decided_in_this_method": false}, "notes_on_the_results": {"notes": ["With 2% less and more volume (steps of 0.02 in ln V), and the shape and atoms relaxed, in the same magnetic order, the pressure changes by +1.24 and −1.12 GPa, which is a bulk modulus of 58.9 GPa.", "The integral of the spin density's size, which is 0.31 μB per atom, changes by −0.78% when squeezed and by +0.80% when stretched, so d ln m/d ln V is 0.40.", "Its elastic constants didn't settle whether the structure is mechanically stable, and these results are for it with its symmetry kept.", "The remaining notes are on the crystal's structure and ground state.", "The magnetic order is undecided, since the lowest states are too close to rank with confidence."]}, "run_times": {"this_property": ["r²SCAN relaxation in a fixed cell, 5 runs (8 atoms, 490 k-points, spin-polarised, 1 step): 25 to 44 s each on 16 vCPUs (AMD EPYC), summing to 2.8 min."]}}